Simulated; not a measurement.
{"formula": "La3ScSi2", "space_group": "Immm", "property": "a calculation that gave no result", "of": {"calculation": "magnetocrystalline anisotropy", "settings": {"functional": "r2SCAN", "self-consistent": false}}, "method": {"name": "magnetocrystalline anisotropy, for the crystal as relaxed in r²SCAN", "program": "dft"}, "caution": "The crystal's structure or ground state is in some doubt; see the notes after the results.", "structure": {"cell": {"a": 4.361, "b": 4.675, "c": 16.45}, "sites": [["La", "2a", 0, 0, 0], ["La", "4j", 0.5, 0, 0.1806], ["Sc", "2c", 0.5, 0.5, 0], ["Si", "4j", 0.5, 0, 0.3739]], "relaxed_in": "r²SCAN", "starting_structure": "a calculated one from the Alexandria database"}, "ground_state": {"method": "r²SCAN", "program": "dft", "energy_above_hull_meV_per_atom": 73, "magnetic_order": "ferromagnetic"}, "notes_on_the_results": {"notes": ["The anisotropy is not settled, since the spins' response to spin–orbit coupling could not be solved.", "The remaining notes are on the crystal's structure and ground state.", "DFT often gives a metal weak moments that the real one lacks, so this one's may not be real."]}, "run_times": {"this_calculation": ["r²SCAN single point with force-theorem magnetic anisotropy, stopped by an error (6 atoms, 243 k-points, spin-polarised): 37 s on 16 vCPUs (Intel Xeon)."]}}